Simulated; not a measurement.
{"formula": "C20H10F10", "space_group": "P-1", "property": "relaxed structure and formation energy", "method": {"name": "r²SCAN+rVV10", "program": "dft", "known_error": "On molecular and organic crystals with hydrogen in our tests, none with a Hubbard U, it put 14 formation energies 0.1 eV per atom below their measured enthalpies, and made volumes 5% too small, on average. Its competing phases and elements may have used any of our builds. Put on one zero, their energies agreed within 0.13 meV per atom in nine of ten, but about one magnetic run in fifty ended in another state."}, "notes": ["The hull is built from a list of measured and predicted phases of these elements, in the same method. Most of those were relaxed by a learned potential and then loosely by DFT, which in a few left the potential's cell as it was.", "The formation energy leaves out zero-point energy, which matters with so much hydrogen.", "The cohesive energy is relative to free atoms, and not to free molecules.", "An organic compound can lie far above the hull and still keep, since its bonds change only over high barriers.", "The groups are judged by their atoms' distances, and leave out bonds to metals.", "A label such as C1 counts that element's sites, in the structure's order.", "The formation energy is relative to graphite, H₂ molecules and F₂ molecules."], "caution": "Some of these results are doubtful; see the notes after them.", "structure": {"cell": {"a": 5.768, "b": 8.434, "c": 8.856, "alpha": 72.45, "beta": 83.35, "gamma": 79.41}, "sites": [["C", "2i", 0.0484, 0.0247, 0.0463], ["C", "2i", 0.0807, 0.2332, 0.1824], ["C", "2i", 0.0842, 0.4556, 0.7579], ["C", "2i", 0.1368, 0.4562, 0.2876], ["C", "2i", 0.1427, 0.6762, 0.8632], ["C", "2i", 0.1579, 0.0728, 0.1461], ["C", "2i", 0.2195, 0.3022, 0.2586], ["C", "2i", 0.2238, 0.5232, 0.8334], ["C", "2i", 0.292, 0.8502, 0.4029], ["C", "2i", 0.3567, 0.9432, 0.2274], ["H", "2i", 0.1477, 0.3354, 0.735], ["H", "2i", 0.2516, 0.7283, 0.922], ["H", "2i", 0.2465, 0.5067, 0.3474], ["H", "2i", 0.3966, 0.4561, 0.8693], ["H", "2i", 0.3921, 0.2371, 0.2951], ["F", "2i", 0.0927, 0.7875, 0.4131], ["F", "2i", 0.2628, 0.9533, 0.4942], ["F", "2i", 0.4195, 0.8204, 0.1534], ["F", "2i", 0.4443, -0.0086, 0.7735], ["F", "2i", 0.4645, 0.7225, 0.4586]], "relaxed_in": "r²SCAN+rVV10", "before_relaxation": {"source": "a measured one from the Crystallography Open Database", "space_group": "P-1", "cell": {"a": 5.899, "b": 8.728, "c": 9.304, "alpha": 72.85, "beta": 85.38, "gamma": 78.48}, "sites": [["C", "2i", 0.0482, 0.0204, 0.0467], ["C", "2i", 0.0796, 0.2196, 0.1811], ["C", "2i", 0.0831, 0.4781, 0.7649], ["C", "2i", 0.1326, 0.4341, 0.2828], ["C", "2i", 0.1396, 0.6897, 0.8666], ["C", "2i", 0.155, 0.062, 0.1468], ["C", "2i", 0.2145, 0.2839, 0.2568], ["C", "2i", 0.2192, 0.5407, 0.8399], ["C", "2i", 0.2906, 0.8429, 0.3912], ["C", "2i", 0.3502, 0.9321, 0.2286], ["H", "2i", 0.145, 0.371, 0.75], ["H", "2i", 0.232, 0.731, 0.921], ["H", "2i", 0.234, 0.471, 0.338], ["H", "2i", 0.373, 0.484, 0.874], ["H", "2i", 0.374, 0.23, 0.288], ["F", "2i", 0.0979, 0.7857, 0.397], ["F", "2i", 0.2618, 0.9403, 0.4786], ["F", "2i", 0.4106, 0.8147, 0.1571], ["F", "2i", 0.4555, 0.0079, 0.7687], ["F", "2i", 0.4593, 0.7182, 0.4475]]}}, "values": {"formation_energy_eV_per_atom": -0.515, "energy_above_hull_meV_per_atom": 324, "cohesive_energy_eV_per_atom": 5.18, "band_gap_eV": 1.85, "gap_is_direct": true, "least_direct_gap_eV": 1.85, "density_g_per_cm3": 1.81, "volume_Å3_per_atom": 10.07, "magnetic_order": "none", "covalent_groups_of_non_metals_per_formula_unit": {"C20H10F10": 1}, "dimensions_of_bonding": 0, "is_polar": false, "nearest_neighbours_Å": {"C–H": 1.08, "C–C": 1.25, "C–F": 1.33}, "neighbours": {"C1": "2 C at 1.25 and 1.34 Å (178° apart)", "C2 and C6": "3 C at 1.34 to 1.51 Å", "C3, C4, C5, C7 and C8": "1 H at 1.08 Å and 2 C at 1.38 to 1.41 Å (C–C–C 119 to 121°)", "C9": "3 F (2 at 1.33 and 1 at 1.34 Å) and 1 C at 1.55 Å", "C10": "2 F at 1.36 Å (107° apart) and 2 C at 1.51 and 1.55 Å", "H1, H2, H3, H4 and H5": "1 C at 1.08 Å", "F1, F2, F3, F4 and F5": "1 C at 1.33 to 1.36 Å"}, "lowest_mixture_of_other_formulas": [{"formula": "HF", "space_group": "Cmc2_1", "share_of_atoms": 0.5, "formation_energy_eV_per_atom": -1.678, "structure_is_from": "our own calculations"}, {"formula": "C", "share_of_atoms": 0.5}], "energy_above_that_mixture_meV_per_atom": 324}, "measured": ["Measured at 293 K: a = 5.899 Å, b = 8.728 Å, c = 9.304 Å, α = 72.85°, β = 85.38° and γ = 78.48° (Swenson et al., Acta Crystallographica C, 1997; COD 2006330). The relaxed volume is 10.1% smaller. In the measured cell, the relaxed fractional coordinates put every atom but H within 0.23 Å of its measured place, and every H within 0.38 Å. A measured place of H is often rough, above all where it was found with X-rays, which hardly see H and put it too near the atom that it is bonded to.", "Measured: volume 11.21 Å³/atom (293 K, diffraction)."], "notes_on_the_results": {"notes": ["DFT reaches this structure both by itself and after a learned potential has taken the relaxation's first steps. No distortion of lower symmetry was looked for, except any that an order of spins or orbitals brings, so the crystal may be unstable against one.", "Its volume ends 10% smaller than in the measured structure from which it began. The calculation leaves out thermal and zero-point expansion.", "The strongest bonds, judged by their lengths, form separate C₂₀H₁₀F₁₀ groups, and the shortest contact between those is H–F at 2.43 Å. Between atoms other than H it is F–F at 2.92 Å.", "Another structure of this formula, a measured one (COD 2223886) in space group C2/c, made of separate C₆H₃F₃ molecules, lies 14 meV per atom above the crystal.", "No moments survive from a start with parallel spins.", "The band gap is direct, at the zone-boundary point k = (0, 0, 0.5). The conduction bands are as low at a point near k = (0.13, 0, 0.24), to within 0.01 eV. Here k is in the reciprocal axes of the conventional cell.", "In our tests on crystals of molecules, so narrow a gap in r²SCAN+rVV10 was typically 25 to 40% narrower than HSE06's, which may itself be too narrow."]}, "run_times": {"relaxation_and_ground_state": ["The learned potential PET-MAD, first guess at the structure, which DFT may not use (40 atoms): 22 s on 4 vCPUs (AMD EPYC).", "r²SCAN+rVV10 single point, 2 runs (40 atoms, 24 k-points, spin-polarised): 17 to 18 s each on 16 vCPUs (Intel Xeon).", "r²SCAN+rVV10 relaxation, 5 runs (40 atoms): from 7 s (18 k-points, 7 steps) to 47 s (24 k-points, 13 steps) on 16 vCPUs, summing to 1.9 min.", "r²SCAN+rVV10 single point with band energies, 2 runs (40 atoms, 24 k-points): 14 s (bands at 53 k-points) and 41 s (bands at 116 k-points) on 16 vCPUs (Intel Xeon).", "Together these used 55 vCPU-minutes."]}}